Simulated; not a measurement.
{"formula": "C14H13CuN2O6P", "space_group": "P-1", "property": "magnetic ground state among collinear orders", "method": {"name": "r²SCAN+rVV10", "program": "dft", "known_error": "On insulators without a U in our tests, it told rightly whether a magnet has a net moment or is an antiferromagnet in 124 of 135, missed measured ordered moments by 0.4 μB on average, and gave an order to 9 of 22 that really have none. Its competing phases and elements may have used any of our builds. Put on one zero, their energies agreed within 0.13 meV per atom in nine of ten, but about one magnetic run in fifty ended in another state."}, "notes": ["The moments are spins alone, and a site's is that within a sphere whose radius is about 0.4 of its atom's shortest bond.", "A label such as N1 counts that element's sites, in the structure's order.", "r²SCAN binds monovalent Cu in oxides too weakly against divalent Cu and the metal, by about 0.1 eV for each Cu atom in our test against measurement. So it makes Cu₂O unstable against CuO and Cu, though the real one is stable.", "Without a U, the gap in r²SCAN+rVV10 of a compound with moments on an open d shell can be several times too narrow."], "caution": "Some of these results are doubtful; see the notes after them.", "values": {"magnetic_order": "antiferromagnetic", "kind_of_order_is_decided_in_this_method": false, "net_moment_μB_per_formula_unit": 0.0, "site_moments_μB": {"N1": [0.06, -0.06], "N2": [0.05, -0.05], "Cu": [0.69, -0.69], "O3": [0.04, -0.04], "O6": [0.05, -0.05]}, "list_of_orders": [{"order": "the ground state's order (spins opposed in all of the Cu–Cu pairs at 5.00 Å, all at 6.66 Å, all at 7.06 Å and none at 8.59 Å)", "energy_meV_per_magnetic_atom": -0.3}, {"order": "spins opposed in all of the Cu–Cu pairs at 5.00 Å, none at 6.66 Å, none at 7.06 Å and all at 8.59 Å", "energy_meV_per_magnetic_atom": -0.3}, {"order": "spins opposed in all of the Cu–Cu pairs at 5.00 Å, all at 6.66 Å, none at 7.06 Å and none at 8.59 Å", "energy_meV_per_magnetic_atom": -0.3}, {"order": "spins opposed in all of the Cu–Cu pairs at 5.00 Å, none at 6.66 Å, all at 7.06 Å and all at 8.59 Å", "energy_meV_per_magnetic_atom": -0.3}, {"order": "parallel spins", "energy_meV_per_magnetic_atom": 0}]}, "structure": {"cell": {"a": 7.883, "b": 8.589, "c": 11.898, "alpha": 109.95, "beta": 102.96, "gamma": 104.13}, "sites": [["N", "2i", 0.0228, 0.3302, 0.289], ["N", "2i", 0.1809, 0.8741, 0.6326], ["H", "2i", 0.0306, 0.8319, 0.2873], ["H", "2i", 0.057, 0.4029, 0.1458], ["H", "2i", 0.1582, 0.0361, 0.2115], ["H", "2i", 0.2563, 0.4263, 0.7646], ["H", "2i", 0.3245, 0.0583, 0.4474], ["H", "2i", 0.2892, 0.5258, 0.0217], ["H", "2i", 0.3622, 0.6417, 0.2809], ["H", "2i", 0.3585, 0.0439, 0.2167], ["H", "2i", 0.3572, 0.1691, 0.0863], ["H", "2i", 0.4166, 0.0769, 0.6714], ["H", "2i", 0.4464, 0.6235, 0.6912], ["H", "2i", 0.4449, 0.3936, 0.1097], ["H", "2i", 0.4896, 0.7029, 0.5129], ["Cu", "2i", 0.2237, 0.8603, 0.8013], ["C", "2i", 0.0183, 0.7518, 0.546], ["C", "2i", 0.0434, 0.2705, 0.5809], ["C", "2i", 0.0715, 0.8443, 0.3843], ["C", "2i", 0.0908, 0.3593, 0.4118], ["C", "2i", 0.119, 0.4297, 0.2446], ["C", "2i", 0.2045, 0.2252, 0.9418], ["C", "2i", 0.2144, 0.4085, 0.6665], ["C", "2i", 0.236, 0.9702, 0.4744], ["C", "2i", 0.2589, 0.494, 0.4974], ["C", "2i", 0.2875, 0.9812, 0.5981], ["C", "2i", 0.2896, 0.5652, 0.3227], ["C", "2i", 0.3171, 0.5173, 0.6267], ["C", "2i", 0.3591, 0.5985, 0.4489], ["C", "2i", 0.3854, 0.2566, 0.039], ["P", "2i", 0.4389, 0.7893, 0.029], ["O", "2i", 0.1029, 0.0674, 0.869], ["O", "2i", 0.1632, 0.3569, 0.9374], ["O", "2i", 0.2685, 0.7638, 0.9259], ["O", "2i", 0.2887, 0.1032, 0.263], ["O", "2i", 0.3874, 0.6545, 0.0873], ["O", "2i", 0.4761, 0.0257, 0.8625]], "relaxed_in": "r²SCAN+rVV10", "starting_structure": "a measured one from the Crystallography Open Database"}, "ground_state": {"method": "r²SCAN+rVV10", "program": "dft", "energy_above_hull_meV_per_atom": 198}, "notes_on_the_results": {"notes": ["By their coarse meshes of k-points, the list's energies can be several meV off.", "The lowest orders that were compared lie within 1 meV per magnetic atom of each other, so in this method the crystal would order only below about 10 K, if at all, unless other pairs of spins couple more strongly.", "Its volume ends 5% smaller than in the measured structure from which it began. The calculation leaves out thermal and zero-point expansion.", "The magnetic order is undecided, since the lowest states are too close to rank with confidence. One of them has a net moment of 1.0 μB per formula unit, and the values are for another. Spins are opposed in all of the Cu–Cu pairs at 5.00 Å and in all at 6.66 Å. The spins form alternating (001) layers, 4.2 to 6.3 Å apart.", "This is the lowest state found from 22 collinear starts. The list's distances and energies, per Cu, are from rougher runs with fewer k-points, on the structure relaxed from parallel spins. With the two compared states relaxed and with the full k-points, this state lies 0.3 meV per Cu below parallel spins. The gap depends on the order: in r²SCAN+rVV10 and on the same k-points, another state, with a net moment of 1.0 μB per formula unit, has a gap that is 0.07 eV narrower. The list leaves out further states, from −0.3 up."]}}